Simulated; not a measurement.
{"formula": "TiIr4Ga3", "space_group": "Pmma", "property": "relaxed structure and formation energy", "method": {"name": "r²SCAN", "program": "our DFT code", "known_error": "On alloys and other crystals with few anions or none in our tests, it missed measured formation enthalpies by 0.05 eV per atom and volumes by 1.5% on average. Its competing phases and elements may have used any of our builds. Put on one zero, their energies agreed within 0.13 meV per atom in nine of ten, but about one magnetic run in fifty ended in another state."}, "notes": ["DFT took every step of the relaxation. No distortion of lower symmetry was looked for, except any that an order of spins or orbitals brings, so the crystal may be unstable against one.", "The values with spin–orbit coupling rest on a further run, with no atom moved. All the others leave it out. In our tests on six compounds, our DFT code and VASP differed by 0.01 eV per atom on average in the coupling's effect on the formation energy.", "The hull is built from a list of measured and predicted phases of these elements, in the same method. Most of those were relaxed by a learned potential and then loosely by DFT, which in a few left the potential's cell as it was.", "In our tests the cohesive energies of 22 transition metals missed by 0.4 eV per atom on average, and a compound carries its elements' errors in proportion.", "The states at the Fermi level are averaged over about 0.1 eV.", "A label such as Ir1 counts that element's sites, in the structure's order.", "The formation energy is relative to ω-Ti (lower in r²SCAN than its usual form), fcc Ir and α-Ga.", "Our list of phases has no other structure of this formula, so none was compared."], "caution": "Some of these results are doubtful; see the notes after them.", "values": {"formation_energy_eV_per_atom": -0.617, "energy_above_hull_meV_per_atom": 55, "cohesive_energy_eV_per_atom": 5.83, "band_gap_eV": 0.0, "states_at_fermi_level_per_eV_per_atom": 0.4, "unenhanced_sommerfeld_coefficient_mJ_per_K2_per_mol_of_atoms": 0.95, "density_g_per_cm3": 15.08, "volume_Å3_per_atom": 14.12, "magnetic_order": "none", "formation_energy_with_spin_orbit_eV_per_atom": -0.593, "band_gap_with_spin_orbit_eV": 0.0, "states_at_fermi_level_with_spin_orbit_per_eV_per_atom": 0.42, "dimensions_of_bonding": 3, "is_polar": false, "nearest_neighbours_Å": {"Ir–Ga": 2.6, "Ti–Ir": 2.66}, "neighbours": {"Ti": "8 Ir at 2.66 Å and 4 Ga (2 at 2.92 and 2 at 2.96 Å)", "Ir1": "6 Ga (2 at 2.63, 2 at 2.64 and 2 at 2.65 Å), 2 Ti at 2.66 Å and 4 Ir (1 at 2.89, 2 at 2.94 and 1 at 2.95 Å)", "Ir2": "6 Ga at 2.60 to 2.69 Å, 2 Ti at 2.66 Å and 4 Ir (1 at 2.86, 2 at 2.94 and 1 at 2.97 Å)", "Ga1": "8 Ir (4 at 2.63 and 4 at 2.64 Å), 2 Ti at 2.92 Å and 2 Ga at 2.96 Å", "Ga2": "8 Ir (2 at 2.64, 4 at 2.65 and 2 at 2.69 Å), 2 Ga at 2.92 Å and 2 Ti at 2.96 Å", "Ga3": "8 Ir (2 at 2.60, 4 at 2.63 and 2 at 2.67 Å) and 4 Ga (2 at 2.92 and 2 at 2.96 Å)"}, "lowest_mixture_of_other_formulas": [{"formula": "Ir3Ga5", "space_group": "P-4n2", "share_of_atoms": 0.5, "formation_energy_eV_per_atom": -0.517, "structure_is_from": "the Materials Project"}, {"formula": "TiIr3", "space_group": "Pm-3m", "share_of_atoms": 0.25, "formation_energy_eV_per_atom": -0.782, "structure_is_from": "the Materials Project"}, {"formula": "Ir2TiGa", "space_group": "I4/mmm", "share_of_atoms": 0.25, "formation_energy_eV_per_atom": -0.874, "structure_is_from": "OQMD"}], "energy_above_that_mixture_meV_per_atom": 55, "lower_form_from_a_second_start": {"space_group": "P4/mmm", "cell": {"a": 4.107, "c": 6.69}, "sites": [["Ti", "1a", 0, 0, 0], ["Ir", "4i", 0, 0.5, 0.2532], ["Ga", "1b", 0, 0, 0.5], ["Ga", "1c", 0.5, 0.5, 0], ["Ga", "1d", 0.5, 0.5, 0.5]]}}, "structure": {"cell": {"a": 8.758, "b": 5.835, "c": 4.422}, "sites": [["Ti", "2a", 0, 0, 0], ["Ir", "4h", 0, 0.2526, 0.5], ["Ir", "4k", 0.25, 0.2545, 0.0571], ["Ga", "2b", 0, 0.5, 0], ["Ga", "2e", 0.25, 0, 0.5511], ["Ga", "2f", 0.25, 0.5, 0.5485]], "relaxed_in": "r²SCAN", "before_relaxation": {"source": "a calculated one from the Alexandria database", "space_group": "Pmma", "cell": {"a": 8.849, "b": 5.87, "c": 4.472}, "sites": [["Ti", "2a", 0, 0, 0], ["Ir", "4h", 0, 0.2515, 0.5], ["Ir", "4k", 0.25, 0.2543, 0.0608], ["Ga", "2b", 0, 0.5, 0], ["Ga", "2e", 0.25, 0, 0.5563], ["Ga", "2f", 0.25, 0.5, 0.5517]]}}, "notes_on_the_results": {"notes": ["Started from a learned potential's guess instead, DFT relaxes the crystal into another form, with space group P4/mmm and 14.10 Å³ per atom, which is 24 meV per atom lower, and which the energy above the hull doesn't count.", "Neighbours in that form: Ti has 8 Ir at 2.66 Å and 4 Ga at 2.90 Å [cuboctahedron]. Ir has 6 Ga (4 at 2.63 and 2 at 2.66 Å), 2 Ti at 2.66 Å and 4 Ir at 2.90 Å. Ga1 has 8 Ir at 2.63 Å and 4 Ga at 2.90 Å [cuboctahedron]. Ga2 has 8 Ir at 2.66 Å and 4 Ti at 2.90 Å [cuboctahedron]. Ga3 has 8 Ir at 2.63 Å and 4 Ga at 2.90 Å [cuboctahedron].", "The other values and the later notes are of the crystal, and not of that form.", "No lower state came from starting with parallel or opposed spins."]}, "run_times": {"relaxation_and_ground_state": ["The learned potential PET-MAD, first guess at the structure, which DFT may not use (16 atoms): 10 s on 4 vCPUs (Intel Xeon).", "Our DFT code, r²SCAN single point, 5 runs (16 atoms): from 24 s (144 k-points, light settings) to 58 s (54 k-points, spin-polarised) on 4 vCPUs (Intel Xeon), summing to 2.8 min.", "Our DFT code, r²SCAN single point, 12 runs: from 8 s (16 atoms, 144 k-points, spin-polarised, light settings) to 43 s (32 atoms, 72 k-points, spin-polarised, light settings) on 16 vCPUs (Intel Xeon), summing to 4.0 min.", "Our DFT code, r²SCAN relaxation, 4 runs (16 atoms): from 14 s (72 k-points, 6 steps) to 53 s (360 k-points, 4 steps) on 16 vCPUs (Intel Xeon), summing to 1.9 min.", "Our DFT code, r²SCAN single point with band energies (16 atoms, 210 k-points, bands at 192 k-points): 36 s on 16 vCPUs (Intel Xeon).", "Our DFT code, r²SCAN single point with density of states (16 atoms, 108 k-points, 864-point k-mesh for the density of states): 19 s on 16 vCPUs (Intel Xeon).", "Our DFT code, r²SCAN+SOC single point with density of states (16 atoms, 108 k-points, 864-point k-mesh for the density of states): 91 s on 16 vCPUs (Intel Xeon).", "Together these used 2.4 vCPU-hours."]}}